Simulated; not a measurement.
{"formula": "Re", "space_group": "P6_3/mmc", "property": "relaxed structure and ground state", "method": {"name": "optB86b-vdW", "program": "VASP 6.6.1", "in_general": "The crystal is relaxed with density functional theory in VASP, a plane-wave PAW code, using optB86b-vdW, a nonlocal van der Waals functional, with spin. DFT starts from a learned potential's guess (PET-MAD or PET-OMat) where that lies near the starting structure, and from the starting structure too where the guess goes far. A few collinear magnetic orders are tried wherever a moment survives, and the relaxation keeps the starting symmetry unless such an order lowers it. All this is at 0 K, for perfectly ordered crystals, without zero-point energy, spin–orbit coupling or a Hubbard U. VASP gives the energies, forces and stresses, and our own optimiser moves the atoms and the cell, with the stress corrected for the finite cutoff."}, "structure": {"cell": {"a": 2.765, "c": 4.461}, "sites": [["Re", "2c", "1/3", "2/3", 0.25]], "relaxed_in": "optB86b-vdW", "starting_structure": "a measured one from the Crystallography Open Database", "before_relaxation": {"space_group": "P6_3/mmc", "cell": {"a": 2.761, "c": 4.458}, "sites": [["Re", "2c", "1/3", "2/3", 0.25]]}}, "values": {"volume_Å3_per_atom": 14.77, "density_g_per_cm3": 20.94, "formation_energy_eV_per_atom": 0.0, "band_gap_eV": 0.0, "magnetic_order": "none"}, "measured": ["Measured at an unlisted temperature: a = 2.761 Å and c = 4.458 Å (Wyckoff, Crystal Structures, volume 1, 1963; COD 9008512). The relaxed volume is 0.4% larger."], "notes_on_the_results": {"notes": ["Relaxed Re: space group P6_3/mmc, 2 atoms in the primitive cell, 14.77 Å³ per atom, 20.94 g/cm³", "Neighbours: Re has 12 Re (6 at 2.74 and 6 at 2.76 Å) [anticuboctahedron].", "Formation energy: 0.000 eV per atom, from hcp Re (space group P6_3/mmc).", "Magnetism: no moments. No lower state came from starting with parallel spins.", "Band gap (optB86b-vdW): none, so it is a metal. The density of states at the Fermi level, averaged over about 0.1 eV, is 0.81 per eV per atom."]}, "run_times": {"this_calculation": ["VASP, optB86b-vdW single point, 3 runs (2 atoms, light settings): from 15 s (1,764 k-points) to 2.3 min (196 k-points, spin-polarised) on 16 vCPUs, summing to 2.9 min.", "The learned potential PET-OMat, finite-difference Hessian to precondition DFT's relaxation, 2 runs (2 atoms): 9 to 10 s each on 4 vCPUs (AMD EPYC).", "VASP, optB86b-vdW relaxation, 2 runs (2 atoms, 3 steps): 37 s (2,025 k-points) and 64 s (4,332 k-points) on 16 vCPUs (Intel Xeon).", "VASP, optB86b-vdW single point with band energies (2 atoms, 1,764 k-points, bands at 300 k-points): 20 s on 16 vCPUs (AMD EPYC).", "Together these used 80 vCPU-minutes."]}}